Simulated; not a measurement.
{"formula": "La6AuGa", "space_group": "I4/mmm", "property": "orbital make-up of the electronic states", "method": {"name": "r²SCAN, with Löwdin's projections of the states", "program": "our DFT code", "known_error": "In our tests on 61 crystals, our DFT code and VASP agreed within 0.05 eV on a centre and 1 point on a share nine times in ten, but another choice of orbitals often changes a share by 10 to 60% of itself, and typically moves a centre by 0.1 eV, or by 0.3 for an early metal's d and 0.7 for a metal's p."}, "notes": ["Our DFT code projects the states on free atoms' orbitals, made orthogonal by Löwdin's method, and our own script averages over energy, so counts and shares are approximate.", "A shell's centre is the mean energy of the middle 80% of its filled states, over all its element's atoms, and its marks are the means around their 10% and 90% points. Its count includes its share of the bonds, so a formally empty shell has one too.", "Energies are from the Fermi level, and states are counted down to −12 eV, or −17 for La 5d, Ga 4s and Ga 4p. A shell may have gaps between its marks, so its centre is a mean and needn't be a level. Weight in a distant band can pull a mark far out, and the centre too.", "Densities of states are of both spins, and are converged to about 5%, except beside narrow peaks and in dips. Those at the Fermi level are averaged over about 0.1 eV, so beside a steep edge they take in its tail.", "The rest of the states lies in shells that aren't named, such as most elements' outer s, or in no orbital, as between the atoms. Most metals' empty p shells aren't projected on, so their neighbours' counts and shares take in part of that weight.", "The d shell of La is wide enough to take in part of the neighbours' states, so its weight in the filled states and at the Fermi level can be too high.", "The f shell of La is empty in the free atom, so its count is mixed in from other states, and its weight in the filled states and at the Fermi level depends much on the projection.", "These states are calculated without spin–orbit coupling, which would split Au 5d."], "structure": {"cell": {"a": 5.549, "c": 16.072}, "sites": [["La", "4e", 0, 0, 0.2785], ["La", "8g", 0, 0.5, 0.1061], ["Au", "2a", 0, 0, 0], ["Ga", "2b", 0, 0, 0.5]], "relaxed_in": "r²SCAN", "starting_structure": "a calculated one from the Alexandria database"}, "values": {"filled_shells": {"La 5d": {"electrons_per_atom": 2.3, "centre_eV": -1.16, "lower_mark_eV": -3.9, "upper_mark_eV": -0.3}, "La 4f": {"electrons_per_atom": 0.1, "centre_eV": -0.83, "lower_mark_eV": -3.3, "upper_mark_eV": -0.1}, "Au 5d": {"electrons_per_atom": 9.6, "centre_eV": -4.68, "lower_mark_eV": -4.8, "upper_mark_eV": -4.4}, "Ga 4s": {"electrons_per_atom": 1.2, "centre_eV": -6.02, "lower_mark_eV": -6.3, "upper_mark_eV": -4.7}, "Ga 4p": {"electrons_per_atom": 2.0, "centre_eV": -1.46, "lower_mark_eV": -2.8, "upper_mark_eV": -0.5}}, "states_at_the_fermi_level_per_eV_per_atom": 0.97, "mean_states_per_eV_per_atom_in_ranges_from_the_fermi_level": {"−1.5 to 0 eV": 1.1, "−0.3 to 0 eV": 0.85, "0 to 0.3 eV": 0.8, "0 to 1.5 eV": 1.44}, "shares_at_the_fermi_level_percent": {"La 5d": 72, "La 4f": 8, "Ga 4p": 7, "Au 5d": 2, "the rest": 10}, "states_at_the_fermi_level_per_eV_per_atom_of_its_element": {"La 5d": 0.93, "La 4f": 0.11, "Au 5d": 0.14, "Ga 4s": 0.035, "Ga 4p": 0.51}}, "ground_state": {"method": "r²SCAN", "program": "our DFT code", "energy_above_hull_meV_per_atom": 71, "magnetic_order": "none"}, "notes_on_the_results": {"notes": ["Within 1.5 eV of the Fermi level the density of states, per eV and atom and averaged over about 0.1 eV, is highest (2.32) at the upper end of that range. Within 1.5 eV of the Fermi level it is lowest (0.69) at +0.20 eV."]}, "run_times": {"this_property": ["Our DFT code, r²SCAN single point with density of states (8 atoms, 7×7×7 k-mesh, 13×13×13 k-mesh for the density of states): 28 s on 16 vCPUs (AMD EPYC)."]}}